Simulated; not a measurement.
{"formula": "AcCrOSe2", "space_group": "C2/m", "property": "electric field gradients and quadrupole couplings", "method": {"name": "r²SCAN", "program": "dft", "known_error": "In our tests on 74 crystals, none a known magnet or with a U, 83 quadrupole couplings lay typically 10% from the measured ones, but small ones can be far off, and in four salts with nearly degenerate d orbitals Fe's Mössbauer splittings were mostly 1.6 to 3 times too large."}, "notes": ["The gradients are for atoms at rest. Vzz is the tensor's principal value of largest size. A coupling is the size of eQVzz/h, for the isotope's tabulated quadrupole moment Q (Stone, IAEA, INDC(NDS)-0833, 2021). A site's number counts its element's sites in the structure's order.", "We haven't compared a gradient at Ac with measurement, so the known error doesn't cover it.", "The gradients are those of the magnetic state, whose order, uneven filling of the orbitals or slight distortion can give a site a gradient or an asymmetry that the structure's symmetry forbids. Where it makes a site's atoms differ, the largest is given. An NQR line leaves out the hyperfine field of that order, which would split it.", "The values leave out spin–orbit coupling.", "The remaining notes are on the crystal's structure and ground state.", "r²SCAN can give a metal moments that are too large, or that the real one lacks, and can choose the wrong order."], "caution": "The crystal's structure or ground state is in some doubt; see the notes after the results.", "structure": {"cell": {"a": 12.062, "b": 3.965, "c": 8.494, "beta": 90.6}, "sites": [["Cr", "2a", 0, 0, 0], ["Cr", "2d", 0, 0.5, 0.5], ["Ac", "4i", 0.2286, 0, 0.699], ["O", "4i", 0.3391, 0, 0.4459], ["Se", "4i", 0.0429, 0, 0.3037], ["Se", "4i", 0.3662, 0, 0.0274]], "relaxed_in": "r²SCAN", "starting_structure": "a guess, made by putting other elements into another crystal's structure, and relaxing or resizing it with learned potentials"}, "values": {"sites": {"Cr1": {"Vzz_1e21_V_per_m2": 3.24, "asymmetry": 0.27, "isotope": "53Cr", "quadrupole_coupling_size_MHz": 11.8, "highest_NQR_line_MHz": 5.95}, "Cr2": {"Vzz_1e21_V_per_m2": -8.63, "asymmetry": 0.1, "isotope": "53Cr", "quadrupole_coupling_size_MHz": 31.3, "highest_NQR_line_MHz": 15.7}, "Ac": {"Vzz_1e21_V_per_m2": 20.5, "asymmetry": 0.63}, "O": {"Vzz_1e21_V_per_m2": 4.02, "asymmetry": 0.19, "Vzz_axis": "towards a neighbouring Cr", "isotope": "17O", "quadrupole_coupling_size_MHz": 2.49, "highest_NQR_line_MHz": 0.741}, "Se1": {"Vzz_1e21_V_per_m2": -11.8, "asymmetry": 0.38}, "Se2": {"Vzz_1e21_V_per_m2": -13.4, "asymmetry": 0.39}}}, "ground_state": {"method": "r²SCAN", "program": "dft", "energy_above_hull_meV_per_atom": 0, "magnetic_order": "antiferromagnetic", "kind_of_order_is_decided_in_this_method": false}, "notes_on_the_results": {"notes": ["By Löwdin's projections, O's p orbital along the axis of Vzz holds 1.59 electrons, and the two across it 1.66 each on average. These counts move charge from anions to cations, so they compare only between sites with like neighbours, and to about 0.03 electron. In our tests an imbalance of under 0.2 electron followed the gradient poorly.", "At Cr1, Cr2, Ac, Se1 and Se2, a coarser mesh of k-points may change the gradient by up to a quarter, or by 0.04 × 10²¹ V/m² where it is small.", "The remaining notes are on the crystal's structure and ground state.", "The magnetic order is undecided, since the lowest states are too close to rank with confidence.", "The ground state's bands, in r²SCAN, touch or overlap only slightly, and that functional can close a real gap."]}, "run_times": {"this_property": ["r²SCAN single point with electric field gradients, 2 runs (20 atoms, spin-polarised): 64 s (216 k-points) and 2.6 min (468 k-points) on 16 vCPUs (AMD EPYC).", "r²SCAN single point (20 atoms, 216 k-points, spin-polarised): 2.0 min on 16 vCPUs (AMD EPYC).", "Together these used 91 vCPU-minutes."]}}